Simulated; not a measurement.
{"formula": "RbAg2TaS4", "space_group": "Ama2", "property": "relaxed structure and formation energy", "method": {"name": "r²SCAN+rVV10", "program": "dft"}, "notes": ["A learned potential took the relaxation's first steps, and DFT finished it. No distortion of lower symmetry was looked for, except any that an order of spins or orbitals brings, so the crystal may be unstable against one.", "The values with spin–orbit coupling rest on a further run, with no atom moved. All the others leave it out.", "The hull is built from a list of measured and predicted phases of these elements, in the same method. Most of those were relaxed by a learned potential and then loosely by DFT, which in a few left the potential's cell as it was.", "In our tests the cohesive energies of 22 transition metals missed by 0.4 eV per atom on average, and a compound carries its elements' errors in proportion.", "A label such as Ag1 counts that element's sites, in the structure's order.", "The formation energy is relative to bcc Rb, fcc Ag, bcc Ta and orthorhombic S₈.", "Our list of phases has no other structure of this formula, so none was compared.", "r²SCAN+rVV10 puts Cu's and Ag's filled d levels too high, so such a compound's gap is typically 0.6 to 1.1 eV too narrow, and can close."], "values": {"formation_energy_eV_per_atom": -0.87, "energy_above_hull_meV_per_atom": 13, "cohesive_energy_eV_per_atom": 4.35, "band_gap_eV": 2.38, "gap_is_direct": false, "least_direct_gap_eV": 2.41, "density_g_per_cm3": 4.67, "volume_Å3_per_atom": 27.12, "magnetic_order": "none", "formation_energy_with_spin_orbit_eV_per_atom": -0.868, "band_gap_with_spin_orbit_eV": 2.35, "least_direct_gap_with_spin_orbit_eV": 2.38, "dimensions_of_bonding": 3, "is_polar": true, "nearest_neighbours_Å": {"Ta–S": 2.27, "Ag–S": 2.49, "Rb–S": 3.45}, "neighbours": {"Rb": "9 S at 3.45 to 3.92 Å [2 more S at 4.29 Å]", "Ag1 and Ag2": "4 S at 2.49 to 2.60 Å and 2 Ta at 2.96 to 2.99 Å [AgS₄, with angles of 97 to 138°]", "Ta": "4 S (1 at 2.27, 2 at 2.31 and 1 at 2.33 Å) and 4 Ag (1 at 2.96, 1 at 2.97 and 2 at 2.99 Å) [TaS₄ tetrahedron]", "S1": "1 Ta at 2.27 Å, 1 Ag at 2.52 Å (Ta–S–Ag 76°) and 4 Rb (1 at 3.45, 1 at 3.76 and 2 at 3.92 Å)", "S2": "1 Ta at 2.33 Å, 3 Ag (1 at 2.53 and 2 at 2.60 Å) and 1 Rb at 3.69 Å", "S3": "1 Ta at 2.31 Å, 2 Ag at 2.49 and 2.53 Å and 2 Rb at 3.54 and 3.83 Å"}, "shortest_distances_of_other_pairs_Å": {"Ag–Ag": 3.84}, "lowest_mixture_of_other_formulas": [{"formula": "Rb3Ag3Ta2S8", "space_group": "C2/c", "share_of_atoms": 0.667, "formation_energy_eV_per_atom": -1.05, "structure_is_by_analogy": true}, {"formula": "AgTaS3", "space_group": "Cmcm", "share_of_atoms": 0.208, "formation_energy_eV_per_atom": -0.815, "structure_is_from": "the Materials Project"}, {"formula": "Ag2S", "space_group": "P2_1/c", "share_of_atoms": 0.125, "formation_energy_eV_per_atom": -0.107, "structure_is_from": "the Materials Project"}], "energy_above_that_mixture_meV_per_atom": 13}, "structure": {"cell": {"a": 7.678, "b": 19.075, "c": 5.926}, "sites": [["Rb", "4b", 0.25, 0.1765, 0], ["Ag", "4a", 0, 0, 0.3195], ["Ag", "4b", 0.25, 0.3829, 0.2496], ["Ta", "4b", 0.25, 0.3822, 0.7485], ["S", "4b", 0.25, 0.2841, 0.5316], ["S", "4b", 0.25, 0.4834, 0.5287], ["S", "8c", 0.0016, 0.3778, 0.9695]], "relaxed_in": "r²SCAN+rVV10", "before_relaxation": {"source": "a guess, made by putting other elements into another crystal's structure, and relaxing or resizing it with learned potentials", "space_group": "Ama2", "cell": {"a": 7.948, "b": 19.319, "c": 5.965}, "sites": [["Rb", "4b", 0.25, 0.184, 0], ["Ag", "4a", 0, 0, 0.2632], ["Ag", "4b", 0.25, 0.3847, 0.2151], ["Ta", "4b", 0.25, 0.3845, 0.7143], ["S", "4b", 0.25, 0.2871, 0.5011], ["S", "4b", 0.25, 0.4841, 0.4936], ["S", "8c", 0.0101, 0.3804, 0.9329]]}}, "notes_on_the_results": {"notes": ["Through its 4 S, Ag1 shares edges with 2 Ta, and corners with 6 Ag (Ag–S–Ag 95 to 122°). Through its 4 S, Ag2 shares edges with 2 Ta, and corners with 4 Ag (Ag–S–Ag 102 to 122°). Through its 4 S, Ta shares edges with 4 Ag. That count leaves out Rb.", "No moments survive from a start with parallel spins.", "The band gap is indirect, from a point near k = (0.26, 0.5, 0.5) to a point near k = (0, 0, 0.44). At their nearest, the two edges' k-points lie 0.28 Å⁻¹ apart. The least direct gap lies at the zone-boundary point k = (0, 0.5, 0.5). Here k is in the reciprocal axes of the conventional cell."], "on_the_method": {"known_error": "On compounds with a large volume per atom in our tests, it missed measured formation enthalpies by 0.06 eV per atom and volumes by 1.7% on average. Its competing phases and elements may have used any of our builds. Put on one zero, their energies agreed within 0.13 meV per atom in nine of ten, but about one magnetic run in fifty ended in another state."}}, "run_times": {"relaxation_and_ground_state": ["The learned potential PET-MAD, first guess at the structure, which DFT may not use (16 atoms): 15 s on 4 vCPUs (Intel Xeon).", "r²SCAN+rVV10 single point, 2 runs (16 atoms): 25 s (20 k-points) and 64 s (24 k-points, spin-polarised) on 4 vCPUs (Intel Xeon).", "r²SCAN+rVV10 single point (16 atoms, 120 k-points): 13 s on 16 vCPUs (AMD EPYC).", "r²SCAN+rVV10 relaxation (16 atoms, 24 k-points, 7 steps): 17 s on 16 vCPUs (Intel Xeon).", "r²SCAN+rVV10 single point with band energies, 2 runs (16 atoms, 24 k-points): 11 s (bands at 30 k-points) and 19 s (bands at 51 k-points) on 16 vCPUs.", "r²SCAN+rVV10 single point with band energies, 2 runs (16 atoms, 24 k-points, bands at 9 k-points): 29 to 40 s each on 4 vCPUs (Intel Xeon).", "r²SCAN+rVV10+SOC single point with band energies (16 atoms, 20 k-points, bands at 10 k-points): 66 s on 16 vCPUs (Intel Xeon).", "Together these used 45 vCPU-minutes."]}}